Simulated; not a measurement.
{"formula": "LaAgMgFeO6", "space_group": "Pc", "property": "effective masses", "method": {"name": "r²SCAN+U without spin–orbit coupling or phonons, as the bare bands' conductivity masses, averaged over each edge's carriers at 300 K", "program": "The DFT code and BoltzTraP2 26.3.1"}, "notes": ["A carrier's mass is the harmonic mean over directions.", "The distance to the next band is the least at one k-point, among the states within 0.1 eV of the edge.", "The moments are held in their order, which a real crystal may have lost at 300 K. Another order, even of nearly the same energy, can halve or double a heavy mass.", "These masses can depend strongly on the U, and with the same U two codes differed by a quarter in one of our tests. Real carriers in such a crystal may hop as small polarons, which are left out.", "The remaining notes are on the crystal's structure and ground state.", "In our tests on oxides, the gap in r²SCAN with a U missed measured ones by 0.5 eV on average, and was about as often too wide as too narrow.", "r²SCAN+U can choose the wrong magnetic order, or give one to a crystal that really has none."], "caution": "Some of these results are doubtful; see the notes after them.", "structure": {"cell": {"a": 5.18, "b": 5.461, "c": 9.86, "beta": 120.49}, "sites": [["Ag", "2a", 0, 0.2448, 0], ["La", "2a", 0.2398, 0.1907, 0.7511], ["Mg", "2a", 0.8108, 0.3163, 0.2603], ["Fe", "2a", 0.5161, 0.2637, 0.5011], ["O", "2a", 0.1446, 0.0615, 0.439], ["O", "2a", 0.1967, 0.476, 0.9176], ["O", "2a", 0.4775, 0.2251, 0.3087], ["O", "2a", 0.6146, 0.3138, 0.7036], ["O", "2a", 0.7799, 0.0481, 0.0858], ["O", "2a", 0.8571, 0.4831, 0.5758]], "relaxed_in": "r²SCAN+U (U = 2.5 eV on Fe)", "starting_structure": "a calculated one from the Materials Project"}, "values": {"electron_mass_mₑ": 1.8, "electron_masses_by_direction_mₑ": {"at 9° from the normal to the ab plane": 1.2, "along b": 1.9, "at 9° from a": 3.4}, "electron_density_of_states_mass_mₑ": 1.9, "effective_density_of_conduction_states_at_300_K_per_cm3": 6.6e+19, "distance_to_the_next_conduction_band_of_its_spin_eV": 0.07, "hole_mass_mₑ": 6.4, "hole_masses_by_direction_mₑ": {"at 23° from the normal to the bc plane": 3.9, "at 3° from [10−1]": 7.8, "along b": 12}, "hole_density_of_states_mass_mₑ": 5.6, "effective_density_of_valence_states_at_300_K_per_cm3": 3.3e+20, "distance_to_the_next_valence_band_of_its_spin_eV": 0.0}, "ground_state": {"method": "r²SCAN+U", "program": "dft", "energy_above_hull_meV_per_atom": 138, "magnetic_order": "antiferromagnetic"}, "notes_on_the_results": {"notes": ["HSE06 puts a band edge in another valley, so the masses may differ from these.", "The gap of these bands, 0.51 eV, is well under HSE06's, 1.37, but HSE06 can overstate the gaps of such compounds, so either may be the nearer.", "The real crystal may be a metal, without these band edges.", "The magnetic cell is twice as large as the crystal's primitive cell. That folds the bands, so the next band can be the same one, brought from another wavevector."], "on_the_method": {"known_error": "We have no test on magnets or on bands as narrow as its holes', whose masses depend strongly on the functional and the U, and whose real carriers often hop as small polarons."}}, "run_times": {"this_property": ["r²SCAN+U single point with band energies, 7 runs (40 atoms, 96 k-points, spin-polarised): from 77 s (bands at 39 k-points) to 5.7 min (bands at 272 k-points) on 16 vCPUs (AMD EPYC), summing to 26 min.", "BoltzTraP2, band interpolation and Boltzmann transport (40 atoms, 16 bands, 470 irreducible k-points): 5 s on 4 vCPUs (AMD EPYC).", "Together these used 6.8 vCPU-hours."]}}